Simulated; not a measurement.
{"formula": "Nb4Zn5", "space_group": "I4/mmm", "property": "electric field gradients and quadrupole couplings", "method": {"name": "r²SCAN", "program": "dft", "known_error": "In our tests on 74 crystals, 83 quadrupole couplings of various elements lay typically 10% from the measured ones, and within 25% four times in five, though small ones can be far off."}, "notes": ["The gradients are for atoms at rest. Vzz is the tensor's principal value of largest size. A coupling is the size of eQVzz/h, for the isotope's tabulated quadrupole moment Q (Stone, IAEA, INDC(NDS)-0833, 2021). A site's number counts its element's sites in the structure's order."], "caution": "Some of these results are doubtful; see the notes after them.", "values": {"sites": {"Nb": {"Vzz_1e21_V_per_m2": 4.94, "asymmetry": 0.79, "Vzz_axis": "at right angles to c (towards a neighbouring Zn)", "isotope": "93Nb", "quadrupole_coupling_size_MHz": 38.3, "highest_NQR_line_MHz": 6.04}, "Zn1": {"Vzz_1e21_V_per_m2": 5.83, "asymmetry": 0.0, "isotope": "67Zn", "quadrupole_coupling_size_MHz": 17.2, "highest_NQR_line_MHz": 5.16}, "Zn2": {"Vzz_1e21_V_per_m2": -3.97, "asymmetry": 0.7, "isotope": "67Zn", "quadrupole_coupling_size_MHz": 11.7, "highest_NQR_line_MHz": 3.26}}}, "structure": {"cell": {"a": 9, "c": 3.564}, "sites": [["Nb", "8i", 0.3279, 0, 0], ["Zn", "2a", 0, 0, 0], ["Zn", "8h", 0.331, 0.331, 0]], "relaxed_in": "r²SCAN", "starting_structure": "a calculated one from the Open Quantum Materials Database"}, "ground_state": {"method": "r²SCAN", "program": "dft", "energy_above_hull_meV_per_atom": 112, "magnetic_order": "none"}, "notes_on_the_results": {"notes": ["By Löwdin's projections, Nb's d orbitals hold 4.69 electrons, and dxy + dx²−y² − (dxz + dyz)/2 − dz² is +0.04, with z along the axis of Vzz. These counts move charge from anions to cations, so they compare only between sites with like neighbours, and to about 0.03 electron. A positive imbalance makes Vzz more positive, but uneven p orbitals, which aren't counted, often outweigh it.", "At Zn1 and Zn2, a coarser mesh of k-points may change the gradient by up to a quarter, or by 0.04 × 10²¹ V/m² where it is small."]}, "run_times": {"this_property": ["r²SCAN single point with electric field gradients (9 atoms, 3,000 k-points): 15 s on 16 vCPUs (AMD EPYC).", "r²SCAN single point with electric field gradients (9 atoms, 1,296 k-points): 24 s on 4 vCPUs (AMD EPYC).", "r²SCAN single point (9 atoms, 648 k-points): 20 s on 4 vCPUs (AMD EPYC).", "Together these used 6.9 vCPU-minutes."]}}